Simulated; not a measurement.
{"formula": "SrMg2Bi2", "space_group": "P-3m1", "property": "point defect", "of": {"defect": "interstitial Bi"}, "method": {"name": "r²SCAN+rVV10 supercell at one k-point, searched from several starting structures in PBEsol, corrected for its size, and set against HSE06's band edges", "program": "VASP 6.6.1, with our DFT code for the band edges and the permittivity, and pydefect 0.10.1 for the correction"}, "notes": ["Charges from +3 to −3 were calculated, in a supercell of 50 atoms whose images lie 11.5 Å apart. There, at one mean-value k-point, away from Γ, VASP relaxed 26 defect structures with PBEsol, and then, with r²SCAN+rVV10, the best at each charge that the defect held. A relaxation stops, often at its first step in the second functional, once it is predicted to gain under 4 meV more in the first or 8 meV in the second, and that gain is counted. One that runs out of steps may have up to 50 meV left. The size correction (after Kumagai and Oba) uses a static permittivity of 15.0 to 16.3 by axis.", "The remaining notes are on the crystal's structure and ground state.", "The ground state's two gaps alone don't show whether spin–orbit coupling has inverted the bands.", "Without spin–orbit coupling, the gap in r²SCAN+rVV10 of a compound of Pb, Bi or Po can be far wider than the real one, as it is in PbTe and Bi₂Te₃.", "With spin–orbit coupling a gap in r²SCAN+rVV10 is usually too narrow, unless the bands are inverted, so it needn't be nearer the real one than the gap without."], "caution": "Some of these results are doubtful; see the notes after them.", "structure": {"cell": {"a": 4.798, "c": 7.936}, "sites": [["Sr", "1a", 0, 0, 0], ["Mg", "2d", "1/3", "2/3", 0.3742], ["Bi", "2d", "1/3", "2/3", 0.7467]], "relaxed_in": "r²SCAN+rVV10", "starting_structure": "a calculated one from the Materials Project"}, "values": {"host_band_gap_eV": 1.13, "stable_charges": null, "transition_levels": [{"charges": "+3/+2", "above_valence_band_eV": 0.2, "below_conduction_band_eV": 0.93}, {"charges": "+2/+1", "above_valence_band_eV": 0.39, "below_conduction_band_eV": 0.73}, {"charges": "+1/0", "above_valence_band_eV": null, "below_conduction_band_eV": null}, {"charges": "0/-1", "above_valence_band_eV": null, "below_conduction_band_eV": null}], "formation_energy_with_fermi_level_at_valence_band_top_eV": {"+3": 1.39, "+2": 1.59, "+1": 1.98, "0": null, "-1": 3.44, "-2": 4.96, "-3": 6.48}, "formation_energy_with_fermi_level_in_mid_gap_eV": null, "growth_for_these_energies": {"favours_the_defect": "most", "chemical_potentials_from_elements_at_0_K_eV": {"Bi": 0.0}, "in_equilibrium_with": ["elemental Bi"]}, "opposite_growth": {"chemical_potentials_from_elements_at_0_K_eV": {"Bi": -1.35}, "in_equilibrium_with": ["elemental Mg", "solid Sr₂MgBi₂ from OQMD"], "adds_to_formation_energy_eV": 1.35}, "unpaired_electrons": {"+3": 0, "+2": 1, "+1": null, "0": 1, "-1": 0}}, "ground_state": {"method": "r²SCAN+rVV10", "program": "our DFT code", "energy_above_hull_meV_per_atom": 0, "magnetic_order": "none"}, "notes_on_the_results": {"notes": ["Aligned by the mean electrostatic potential, HSE06's valence-band top lies 0.15 eV below r²SCAN+rVV10's, and its conduction-band bottom 0.12 eV below r²SCAN+rVV10's, whose gap is 1.10 eV with the supercell's settings. These values leave out spin–orbit coupling, which narrows the ground state's gap by 0.57 eV. Unless it is said below, a deep level stays put while those edges move, so its depth changes by that edge's shift.", "The charges' crossing (+1/−1) lies 0.73 eV above the valence-band top.", "At a charge of −1, it has 3 Mg at 2.71 to 2.99 Å, 1 Bi at 2.96 Å and 2 Sr at 3.10 to 3.50 Å, and one Bi atom has moved 1.6 Å away from it. At a charge of +1, it has 6 Mg at 3.07 to 3.14 Å, 6 Bi at 3.33 to 3.74 Å and 2 Sr at 3.93 Å. At a charge of +2, with one unpaired electron and 81% of the atoms' spin on three Bi, it has 6 Mg at 3.14 to 3.17 Å, 6 Bi at 3.32 to 3.56 Å and 2 Sr at 3.95 Å. At a charge of +3, it has 6 Mg at 3.19 Å, 6 Bi at 3.35 to 3.39 Å and 2 Sr at 4.03 Å. At a charge of 0 the defect has the localised electron. 35% of its orbital is on one Bi, with 36% in all on two more Bi nearby. The first Bi's 6 bonds to Mg, of 3.07 to 3.14 Å, shorten by between 0.04 and 0.09 Å, and its 2 bonds to Sr, of 3.93 Å, shorten by between 0.00 and 0.08 Å.", "The following capture's numbers are only for information, and aren't settled, since the energy of one of its two charges isn't. At a charge of 0 the defect can capture a hole from the valence-band top, which frees 0.52 eV. The atoms then move, by 4.7 amu^½ Å in mass-weighted distance, and give 0.28 eV to phonons, so the emission peaks at 0.24 eV. Of that relaxation, 0.05 eV is the correction for the cell's size, mostly for the ions' polarisation beyond it. The motion and its forces are only those within the cell. By the forces that set off that motion, the phonons' mean energy is 16 meV, and so the Huang–Rhys factor is 17. That makes the band 0.16 eV wide at half its height in the cold, and 0.29 eV at 300 K. The two states' parabolas cross 0.05 eV up, which is the classical barrier to capture without light. Any error in HSE06's gap passes into these energies.", "The spin isn't settled, since with two unpaired electrons the charge of +1 lies only about 0.03 eV higher than with none. That near the valence-band top, and at so high a charge, (+3/+2) may not lie in the gap at all, given the error of the correction for the cell's size. The search stops at a charge of +3, though the defect has more electrons to lose. So a level may be missing, and the formation energy too high where the Fermi level is low. Not every starting structure settled in the search for a distortion that traps an electron at a charge of +1, so a lower state at a charge of 0 may have been missed.", "These further numbers aren't settled. At a charge of 0 the search for a trapped electron found one that is bound by 0.65 eV, but its level reached the gap's other edge, where this method can't follow it. The distortion that traps the electron costs 0.23 eV, so that its light would peak at 0.24 eV.", "At a charge of 0 the electron is loosely trapped. In our tests such ones came out up to 1.1 eV deeper than in HSE06, so that charge's energy and levels aren't settled. That charge may be the lowest in mid-gap, so the energy there isn't settled.", "These numbers aren't settled, and are only for information. The charges that came out stable are +3, +2, +1, 0 and −1. With the Fermi level at the valence-band top, the formation energy came out at 2.50 eV at a charge of 0. A localised carrier's energy is from an orbital of the distorted cell without it, and moves with its band edge from r²SCAN to HSE06. Counted from the valence-band top, the runs put the level (+1/0) at 0.52 eV and the level (0/−1) at 0.94 eV. In mid-gap the formation energy came out at 2.50 eV.", "The size correction reaches 1.6 eV, so the energy at a charge of +3 is less sure. The charge +2 is stable by only 0.10 eV, which is within this method's error, so it may not be stable at all. Each charge's spin was chosen at a k-point that splits degenerate levels, and in PBEsol unless another came close there, so a higher one may be the true one. Only its likeliest places were calculated, so a lower one may have been missed. Only the nearest neighbours are listed, so longer bonds may be left out."], "on_the_method": {"known_error": "This sort of defect wasn't checked systematically, but donors' levels deeper than 0.1 eV were 0.4 eV from measured ones on average, and anion vacancies' 0.6 eV; formation energies were 0.5 eV off for Schottky and Frenkel pairs, nearly all in halides, and a like calculation of neutral oxygen vacancies was 0.8 eV off."}}, "run_times": {"this_property": ["Our DFT code, r²SCAN single point, 2 runs (5 atoms): 4 s (75 k-points) and 8 s (288 k-points) on 4 vCPUs (AMD EPYC).", "Our DFT code, r²SCAN single point with band energies, 2 runs (5 atoms, 75 k-points): 6 s (bands at 19 k-points) and 8 s (bands at 68 k-points) on 4 vCPUs (AMD EPYC).", "Our DFT code, HSE06 single point with band energies (5 atoms, 144 k-points, bands at 1 k-point): 36 s on 16 vCPUs (AMD EPYC).", "Our DFT code, r²SCAN single point with band energies (5 atoms, 144 k-points, bands at 4 k-points): 7 s on 4 vCPUs (AMD EPYC).", "Our DFT code, r²SCAN DFPT Γ-point phonons, permittivity and Born charges with their ground state (5 atoms, 196 k-points, 847-point k-mesh for the density and further k-points of its own for the field's response): 48 s on 16 vCPUs (AMD EPYC).", "pydefect, finite-size charge corrections, 39 runs: 2 to 4 s each on 4 vCPUs (AMD EPYC), summing to 88 s.", "Its runs, timed or not, include those on the perfect crystal, and any on an element, but not those behind its hull of competing phases."]}}